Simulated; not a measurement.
{"formula": "Sr3Ga2S6", "space_group": "C2/c", "property": "large polarons", "method": {"name": "r²SCAN, by Fröhlich's model and Feynman's solution of it, from the band masses, the Born charges and the vibrations at Γ", "program": "dft", "known_error": "In our tests on six simple semiconductors and halides, the electrons' coupling lay within 20% of the value that follows from measurements in five (listed by Devreese, arXiv:cond-mat/0004497) and was half of it in CuCl (whose measured phonon we took from memory), and holes, edges of d or f bands and compounds of Pb, Bi or Po weren't tested."}, "notes": ["Masses are in electron masses, at the polar phonons' energy from each band edge, and α is the Fröhlich coupling. The model leaves out short-range forces, which can trap a carrier whatever its α.", "The remaining notes are on the crystal's structure and ground state.", "The gap in r²SCAN is typically 20 to 30% too narrow, by our tests."], "structure": {"cell": {"a": 8.843, "b": 13.969, "c": 8.815, "beta": 90.31}, "sites": [["Sr", "4e", 0, 0.032, 0.25], ["Sr", "8f", 0.0962, 0.3643, 0.0042], ["Ga", "8f", 0.1819, 0.1615, 0.569], ["S", "8f", 0.0665, 0.139, 0.9672], ["S", "8f", 0.1768, 0.4529, 0.3257], ["S", "8f", 0.2093, 0.3118, 0.6691]], "relaxed_in": "r²SCAN", "starting_structure": "a guess, made by putting other elements into another crystal's structure, and relaxing or resizing it with learned potentials"}, "values": {"electron_frohlich_coupling": 2.67, "electron_polaron_binding_meV": 82, "electron_polaron_mass_m_e": 1.5, "hole_frohlich_coupling": 2.99, "hole_polaron_binding_meV": 93, "hole_polaron_mass_m_e": 2.3, "mean_longitudinal_polar_phonon_meV": 29}, "ground_state": {"method": "r²SCAN", "program": "dft", "energy_above_hull_meV_per_atom": 52, "magnetic_order": "none"}, "notes_on_the_results": {"notes": ["ε∞ is 4.68 and ε₀ is 12.0, and 1/ε∞ − 1/ε₀, as a mean over directions, is 0.131. The longitudinal polar modes that screen most lie between 16 and 50 meV. One mean stands for them only roughly.", "Electrons, at Γ: the conductivity mass is 0.79, and α uses ⟨√m⟩² = 0.87. Summed over the polar modes, α is 2.67, and with a mean phonon of 30 meV the length √(ħ/2mω) is 12.2 Å. The polaron is bound by 82.3 meV, and its mass is 1.5. With the band's anisotropy, the coupling adds to the polaron's mass, to first order, as α = 3.07 would in a round band. By direction and band, the masses run from about 0.49 to 2.8 or more, so one mass stands for them only roughly.", "Holes, at Γ: the conductivity mass is 1.1, and α uses ⟨√m⟩² = 1.1. Summed over the polar modes, α is 2.99, and with a mean phonon of 30 meV the length √(ħ/2mω) is 10.8 Å. The polaron is bound by 92.8 meV, and its mass is 2.3. With the band's anisotropy, the coupling adds to the polaron's mass, to first order, as α = 3.82 would in a round band. By direction and band, the masses run from about 0.38 to 2.5 or more, so one mass stands for them only roughly. The band is no ellipsoid, and by a rough estimate its warping could change the polaron's mass by a tenth to a fifth.", "Each band within 0.12 eV of an edge is calculated out to 0.4 Å⁻¹ from it, and interpolated smoothly between the calculated directions. The conductivity mass is from the carriers' mean squared speed in those bands, by Boltzmann's weights. Their kT is set to two fifths of the phonons' energy, so that a parabolic band's current would be carried at that energy.", "For the coupling and the range of masses, a band is taken as a parabola in each direction, which understates α and the polaron's mass where it flattens further out. Where it doesn't reach the phonons' energy, the parabola is fitted where it comes nearest to that, and is rough. In the coupling, a split-off band counts by its Boltzmann factor at 300 K, or is left out if it's over 0.04 eV away and flat in some direction. A polaron's mass is the conductivity mass times the factor that Feynman's whole solution gives for the ellipsoid that best fits its band."]}, "run_times": {"this_property": ["r²SCAN DFPT Γ-point phonons, permittivity and Born charges with their ground state (22 atoms, 16 k-points, further k-points of its own for the field's response): 44 s on 16 vCPUs (AMD EPYC).", "r²SCAN single point with band energies (22 atoms, 16 k-points, bands at 105 k-points): 34 s on 16 vCPUs (Intel Xeon).", "Together these used 21 vCPU-minutes."]}}